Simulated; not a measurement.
{"property": "capture of carriers at a defect's level", "host": "wurtzite GaN", "formula": "GaN", "space_group": "P6_3mc", "defect": "F on a site of N next to a vacancy of Ga", "symbol": "F_N–v_Ga", "level": "(+1/0)", "series": ["Capture at the levels of F_N–v_Ga in wurtzite GaN", "Capture at the (+1/0) level of F_N in wurtzite GaN, alone and with a neighbouring defect", "Capture at the (+1/0) level of v_Ga in wurtzite GaN, alone and with a neighbouring defect"], "method": "Every value is calculated by DFT, and not measured, in our plane-wave PAW DFT code. Each is under its method's name: the screened hybrid HSE06; DD-r²SCAN, which is r²SCAN with a share of 1/ε∞ = 0.184 of unscreened exact exchange; the middle-range hybrid HISS; or plain r²SCAN, whose gap is too narrow. The cell has 156 sites, on r²SCAN's lattice, with one mean-value k-point and smooth cutoffs centred on 510 eV (HSE06 and HISS) and 570 eV (DD-r²SCAN and r²SCAN). Each charge's start came from a search of many sites, shapes and spins in r²SCAN and HSE06, on an earlier build. HSE06 relaxed those starts. To find two states that a downhill path joins, one charge's structure is then given the other charge and relaxed. Each method relaxed both states at those spins, and followed each along the line through the minima, with closed shells kept unpolarised. Lower electronic states were searched for at both minima's structures, and not at the other points. The points take a looser SCF tolerance than the default, which moved a test's energy by under 0.2 meV. Where the carrier leaves its orbital on the defect, the difference of the two curves is extended as a straight line. Levels have Kumagai and Oba's correction (Phys. Rev. B 89, 195205), and count from that method's own band edges. The ions beyond the cell are added, as a second vibration that a point charge displaces, to the relaxation energies, Huang–Rhys factors, light, barriers and cross-sections. Cross-sections follow Alkauskas, Yan and Van de Walle (Phys. Rev. B 90, 075202), on each method's anharmonic curves. All take HSE06's electron–phonon coupling with the bands within 26 meV of the edge, uncorrected for the cell's charge, and a point charge's Sommerfeld factor at HSE06's harmonic mean mass. That analysis is by our own code. There is no spin–orbit coupling, dispersion term, vibrational entropy or narrowing of the gap by vibrations.", "lab_check": {"result": "This kind missed most of the marks that were set before it was compared with measurements. Only its levels passed. The figures are HSE06's, mostly for Si, Ge and GaN, and no gate oxide or silicon nitride was checked.", "levels": "Passed in HSE06 and DD-r²SCAN, and missed in the other two. 55 of 57 were found, and missed by 0.13 eV on average (10% of the gap), and by up to 0.67. DD-r²SCAN's missed by 0.13, HISS's by 0.18 and r²SCAN's by 0.28. Differences within a host missed by 0.14 eV, which is 90% of their mean size, though those over 0.2 eV had the right sign in 93% of pairs. The only three in oxides (Ga₂O₃ and ZnO) were all about 0.4 eV too shallow (34 to 71% of their depth). HSE06's gaps of GaN and AlN are 8% too narrow, and the other hybrids' 5 to 16% too wide. Oxides' gaps may be further off.", "relaxation_energies": "Missed. 20 were too large by 0.17 eV on average (53% of the measured mean), as an offset and not a factor, and the other hybrids' were larger still. In GaN about 0.07 eV of that comes from how the measured ones are defined. Changes within a host were good to 28%, and those over 0.1 eV had the right sign in 96% of pairs. Ten phonon energies were 37% too low, largely as they leave out the ions beyond the cell.", "light": "Missed. All 16 energies were too low, by 0.45 eV on average (17%; DD-r²SCAN's missed by 12% and HISS's by 11%) and by up to 1.3 in ZnO, though changes over 0.2 eV within a host all had the right sign. Ten widths in GaN were within 11% on average, but their order was unreliable.", "cross_sections": "Missed badly. 30 of 44 got a value. The 16 that release under three times their relaxation energy were off by a median factor of 10, and by up to 10⁵. The other 14 were off by a median factor of about 6,000, and by up to 10¹⁰ or more, nearly all too low, as were all 7 at attractive centres.", "barriers": "Missed. The cross-sections' own had a value for only 11, which missed by 0.02 eV on average, or as much as their size. Of the 16 classical barriers on the curves, 8 were under 0.1 eV, and the rest were 0.12 to 2.3 eV. So a high barrier or a small cross-section here doesn't show that the real capture is slow."}, "known_error": "A random sample, of 69 levels of 25 defects, was repeated in HSE06 in a cell about twice as large, at one k-point. In gaps over 2 eV the levels moved by 0.3% of the gap on average, the relaxation energies by 1.5% of their mean and the barriers by 5% of theirs. In narrower gaps those were 1.3%, 7% and 27%, the last mostly in a few cases. Cross-sections typically moved under twofold, but at worst by over 10⁵ (in Ge). By the later, fuller set of those repeats, about one in nine distances between the minima, and one in seven Huang–Rhys factors, moved by 10% or more. Searching 26 crossings in all coordinates changed their barriers by about 20% of their mean, and lowered 5 by over 0.1 eV. In a small cell, VASP's HSE06 repeated 172 sums of the two relaxation energies to 0.3% of their mean in the wider gaps, and to 0.5% in the narrower. In one more it ended in another electronic state, and was 55% higher. A barrier that rests on an extended curve is rough. Searching 61 defects again, with three times the random moves, found a lower state at 7 of their 183 stable charges (4%).", "definitions": "Q is the mass-weighted distance along the straight line from the higher charge's minimum (x = 0) to the lower's (x = 1). A charge's relaxation energy is its energy at the other's structure above its own minimum. Its phonon energy is from the cell's curvature along Q about that minimum, and its Huang–Rhys factor counts the phonons in its relaxation. A barrier on the curves is the least classical energy at which the two states meet, with the carrier at its band's edge. Tunnelling or a crossing off the line can make a real activation energy far lower, and a repulsive centre's field adds to it. Marcus's is (released − λ)²/4λ, for the mean relaxation energy λ, where the two are within twofold. A capture is inverted if it releases more than the final charge's relaxation energy. Light's energies are vertical ones, between the level and that band's edge. They're given where they lie in the gap and both charges keep the carrier on the defect, and don't show that it glows. A width is at half height, for a Gaussian. It takes one vibration along the line for all those in the cell, and so is narrower than they would give wherever soft and stiff ones both take part. A cross-section is for direct capture by many phonons alone, into one final structure, and is the coefficient over √(3kT/m), with the density-of-states mass. It leaves out capture through excited or hydrogen-like states, other vibrations, Auger capture and light, so a real one can be far larger. The carrier is taken to be in its band, though many oxides trap holes by themselves. A host's atom between the sites, with an empty site beside it, has sometimes just swung aside by about 1 Å, with its bonds whole. A small v is a vacancy.", "notes_with_values_in_HSE06_unless_they_name_another_method": ["Some of these results are doubtful; see the notes after them."], "band_gap_eV": {"HSE06": 3.21, "DD-r²SCAN": 3.69, "HISS": 4.06, "r²SCAN": 2.36}, "level_above_valence_band_eV": {"HSE06": 1.11, "DD-r²SCAN": 1.4, "HISS": 1.55, "r²SCAN": 0.66}, "distance_between_the_minima_u½Å": {"HSE06": 1.76, "DD-r²SCAN": 1.8, "HISS": 1.84, "r²SCAN": 1.38}, "longest_move_of_an_atom_Å": {"HSE06": 0.13, "DD-r²SCAN": 0.13, "HISS": 0.12, "r²SCAN": 0.07}, "part_of_each_relaxation_energy_from_ions_beyond_the_cell_eV": 0.14, "states": [{"charge": 1, "net_spin_μB": 2, "structure_in_HSE06": "One F lies on a 4-fold site of N, with 3 Ga at 2.08 to 2.10 Å. A 4-fold site of Ga is empty, 2.20 Å from the F.", "relaxation_energy_eV": {"HSE06": 0.5, "DD-r²SCAN": 0.57, "HISS": 0.71, "r²SCAN": 0.37}, "phonon_energy_meV": {"HSE06": 34, "DD-r²SCAN": 35, "HISS": 37, "r²SCAN": 31}, "Huang_Rhys_factor": {"HSE06": 12.0, "DD-r²SCAN": 14.0, "HISS": 17.0, "r²SCAN": 9.1}}, {"charge": 0, "net_spin_μB": 1, "structure_in_HSE06": "One F lies on a 4-fold site of N, with 3 Ga at 2.06 to 2.11 Å. A 4-fold site of Ga is empty, 2.22 Å from the F.", "relaxation_energy_eV": {"HSE06": 0.57, "DD-r²SCAN": 0.65, "HISS": 0.75, "r²SCAN": 0.36}, "phonon_energy_meV": {"HSE06": 37, "DD-r²SCAN": 38, "HISS": 40, "r²SCAN": 35}, "Huang_Rhys_factor": {"HSE06": 13.0, "DD-r²SCAN": 15.0, "HISS": 17.0, "r²SCAN": 7.9}}], "electron_capture": {"reaction": "F_N–v_Ga(+1) + e⁻ → F_N–v_Ga(0)", "centre": "attractive", "energy_released_eV": {"HSE06": 2.1, "DD-r²SCAN": 2.29, "HISS": 2.51, "r²SCAN": 1.71}, "barrier_rests_on_an_extended_curve_in": "HSE06, DD-r²SCAN, HISS and r²SCAN", "barrier_on_the_curves_eV": {"HSE06": "1.0 to 2.0, by where the extension begins"}, "Marcus's_barrier_eV": {"HSE06": 1.14, "DD-r²SCAN": 1.15, "HISS": 1.08, "r²SCAN": 1.21}, "emitted_light_eV": {"HSE06": 1.53, "DD-r²SCAN": 1.64, "HISS": 1.76, "r²SCAN": 1.34}, "its_width_at_0_K_eV": {"DD-r²SCAN": 0.4, "HISS": 0.45, "r²SCAN": 0.31}, "absorbed_light_that_frees_the_carrier_eV": {"HSE06": 2.61, "DD-r²SCAN": 2.86, "HISS": 3.22, "r²SCAN": 2.08}, "doubts_on_the_cross_section": "The coupling along the line is very weak, as it is where symmetry forbids it, so other vibrations, or a band just past the edge, may carry the capture. An attractive centre often captures much faster through its hydrogen-like states.", "direct_multiphonon_cross_section_at_300_K_cm²": {"DD-r²SCAN": "under 1e-24", "HISS": "under 1e-24", "r²SCAN": "under 1e-24"}, "in_HSE06": {"coupling_eV_per_u½Å": 0.0017, "coupling_taken_at": "F_N–v_Ga(0)", "Sommerfeld_factor_at_300_K": 7.4}}, "hole_capture": {"reaction": "F_N–v_Ga(0) + h⁺ → F_N–v_Ga(+1)", "centre": "neutral", "energy_released_eV": {"HSE06": 1.11, "DD-r²SCAN": 1.4, "HISS": 1.55, "r²SCAN": 0.66}, "barrier_rests_on_an_extended_curve_in": "HISS", "barrier_on_the_curves_eV": {"DD-r²SCAN": "not found, as the level stops moving", "r²SCAN": 0.06}, "Marcus's_barrier_eV": {"HSE06": 0.15, "DD-r²SCAN": 0.26, "HISS": 0.23, "r²SCAN": 0.06}, "emitted_light_eV": {"HSE06": 0.61, "DD-r²SCAN": 0.83, "HISS": 0.84, "r²SCAN": 0.29}, "its_width_at_0_K_eV": {"HSE06": 0.33, "DD-r²SCAN": 0.34, "HISS": 0.42}, "absorbed_light_that_frees_the_carrier_eV": {"HSE06": 1.68, "DD-r²SCAN": 2.05, "HISS": 2.3, "r²SCAN": 1.02}, "direct_multiphonon_cross_section_at_300_K_cm²": {"HSE06": 1.1e-17, "HISS": 1.2e-17, "r²SCAN": 6.4e-16}, "its_range_among_the_hybrids_in_decades": 0.0, "in_HSE06": {"coupling_eV_per_u½Å": 0.064, "coupling_taken_at": "F_N–v_Ga(0)", "Sommerfeld_factor_at_300_K": 1.0, "coefficient_at_300_K_cm³_per_s": 1.1e-10, "cross_section_cm²": {"150 K": 8e-18, "450 K": 1.8e-17}, "its_activation_energy_near_300_K_eV": 0.02}}, "agreement_between_methods": {"the_level_lies": {"in the gap's lower half": "HSE06, DD-r²SCAN, HISS and r²SCAN"}, "the_lower_barrier_on_the_curves_is": {"the hole's": "HISS and r²SCAN"}, "the_electron's_capture_is": {"inverted": "HSE06, DD-r²SCAN, HISS and r²SCAN"}, "the_hole's_capture_is": {"inverted": "HSE06, DD-r²SCAN, HISS and r²SCAN"}, "range_of_λ_among_the_hybrids_as_percent_of_its_mean": 31}, "atoms_in_HSE06": {"orbital_that_takes_the_carrier": "By Löwdin's projections at x = 0.5 and one k-point, which can make like atoms differ, it has 60% on N3 (mostly p) and 14% on N1 (mostly p), and 4% on the half of the atoms that is furthest from the defect.", "bonds_and_near_distances_that_change_most_Å_from_+1_to_0": ["N3–N2 3.591 → 3.490", "N3–F1 3.600 → 3.511", "Ga5–N3 1.933 → 1.853", "Ga6–N3 1.927 → 1.860", "N3–Ga4 1.922 → 1.856", "N1–N2 3.416 → 3.472", "Ga5–N5 1.938 → 1.982", "Ga4–N4 1.945 → 1.980", "Ga4–N6 1.947 → 1.982"], "shortest_distances_between_a_vacancy's_neighbours_Å": ["N–N 3.42 → 3.39 (3.18 in the perfect crystal)", "N–N 3.42 → 3.47 (3.18 in the perfect crystal)", "N–F 3.44 → 3.49 (3.18 in the perfect crystal)", "N–N 3.59 → 3.49 (3.18 in the perfect crystal)", "N–F 3.60 → 3.51 (3.18 in the perfect crystal)", "N–F 3.60 → 3.61 (3.18 in the perfect crystal)"], "columns": "atom | place at x = 0, in Å from the defect's middle | move to x = 1, in Å | moments at x = 0 and 1, in μB | Bader charges likewise", "nearest_atoms": ["F1 | -0.90 -0.52 -0.37 | -0.02 0.00 0.00 | 0.00 0.00 | -0.82 -0.81", "N1 | 0.91 0.52 2.37 | -0.02 0.01 0.06 | 0.11 0.03 | -1.61 -1.65", "Ga1 | -0.70 -2.43 0.43 | 0.02 0.01 0.00 | 0.00 0.00 | 1.73 1.73", "Ga2 | -2.45 0.61 0.43 | 0.00 0.00 0.00 | 0.00 0.00 | 1.73 1.73", "Ga3 | -0.70 -0.41 -2.46 | 0.02 0.01 0.00 | 0.00 0.00 | 1.73 1.73", "N2 | 0.91 2.59 -0.35 | 0.00 0.01 -0.01 | 0.74 0.75 | -1.23 -1.21", "N3 | 2.70 -0.52 -0.35 | -0.11 0.06 0.03 | 0.74 0.02 | -1.23 -1.65", "N4 | 0.90 -3.15 -0.28 | 0.01 0.00 0.00 | 0.00 0.00 | -1.68 -1.68", "Ga4 | 2.49 -2.27 0.41 | 0.01 0.10 -0.04 | 0.03 0.00 | 1.70 1.69", "Ga5 | 2.50 -0.40 -2.27 | 0.02 -0.01 0.10 | 0.03 0.00 | 1.70 1.69", "Ga6 | 4.12 0.55 0.40 | -0.08 -0.06 -0.04 | 0.02 0.00 | 1.70 1.69", "N5 | 0.90 0.52 -2.85 | 0.01 0.00 -0.02 | 0.01 0.01 | -1.67 -1.67", "N6 | 4.08 -3.17 -0.27 | 0.01 -0.02 0.01 | 0.03 0.00 | -1.68 -1.69"]}, "curves_in_HSE06": {"columns": "x | Q in u½Å | the cell's energy in eV above its own minimum, of F_N–v_Ga(+1) | of F_N–v_Ga(0). Brackets mark a point that the curve leaves out, as one charge's electrons are changing their state there or before it, and a dash one that wasn't obtained.", "points": ["-2.45 | -4.32 | 2.587 | –", "-1.78 | -3.14 | 1.392 | –", "-1.17 | -2.05 | 0.599 | –", "-0.58 | -1.02 | 0.147 | (0.680)", "0.00 | 0.00 | 0.000 | (0.429)", "0.25 | 0.44 | 0.026 | 0.265", "0.50 | 0.88 | 0.103 | 0.121", "0.75 | 1.32 | 0.220 | 0.031", "1.00 | 1.76 | 0.361 | 0.000", "1.53 | 2.70 | 0.717 | 0.146", "2.08 | 3.66 | (1.275) | 0.605", "2.64 | 4.65 | – | 1.402", "3.22 | 5.68 | – | 2.599"]}, "host_crystal": {"primitive_cell_Å": ["3.1839 0.0000 0.0000", "-1.5920 2.7574 0.0000", "0.0000 0.0000 5.1846"], "supercell_matrix": [[3, -1, 1], [-2, -3, 2], [1, -2, -2]], "nearest_image_Å": 12.6, "means_over_directions_in_r²SCAN": {"optical_permittivity": 5.43, "static_permittivity": 9.95, "mean_longitudinal_optical_phonon_meV": 91}, "masses_of_one_band_and_valley_in_HSE06": {"electron": {"density_of_states": 0.2, "harmonic_mean": 0.2}, "hole": {"density_of_states": 1.4, "harmonic_mean": 0.51}}}, "notes_on_the_results": {"notes_with_values_in_HSE06_unless_they_name_another_method": ["In the search for starts F_N–v_Ga(+1) had another spin within 0.1 eV, so its spin is undecided.", "In HSE06 the range of the electron's barrier includes an extension from a point at which two orbitals seem to mix, which tends to be too high.", "In HSE06 the carrier moves to other atoms on the way to the valence band, and the curves follow it. Its first orbital might give a lower barrier.", "In HSE06 the carrier changes its orbital on the defect between the minima. The curves keep to one orbital, so barriers beyond that change are less sure.", "In DD-r²SCAN the level stops moving along the line before it reaches the valence band. An excited state, which an extended curve may follow, or other motions could still take it there, so this doesn't show that holes are captured slowly.", "In DD-r²SCAN the carrier moves to other atoms on the way to the valence band, and the curves follow it. Its first orbital might still reach the band."]}, "run_times": ["HSE06 relaxation and search for lower electronic states in our DFT code, 3 runs (155 atoms): 30 to 39 s each on one H200.", "HSE06 in our DFT code: both charges' relaxations, the points of both curves, and the searches for lower electronic states (155 atoms): 220 s on one H200.", "HSE06 relaxation of the perfect supercell, and band edges in the primitive cell, in our DFT code (156 atoms): 16 s on one H200.", "HSE06 electron–phonon couplings with the band edges in our DFT code (155 atoms): 165 s on one H200.", "DD-r²SCAN in our DFT code: both charges' relaxations, the points of both curves, and the searches for lower electronic states (155 atoms): 259 s on one H200.", "DD-r²SCAN relaxation of the perfect supercell, and band edges in the primitive cell, in our DFT code (156 atoms): 23 s on one H200.", "HISS in our DFT code: both charges' relaxations, the points of both curves, and the searches for lower electronic states (155 atoms): 310 s on one H200.", "HISS relaxation of the perfect supercell, and band edges in the primitive cell, in our DFT code (156 atoms): 27 s on one H200.", "r²SCAN in our DFT code: both charges' relaxations, the points of both curves, and the searches for lower electronic states (155 atoms): 1,047 s on 32 vCPUs (AMD EPYC).", "r²SCAN relaxation of the perfect supercell, and band edges in the primitive cell, in our DFT code (156 atoms): 24 s on 32 vCPUs (AMD EPYC)."]}